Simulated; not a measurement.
{"formula": "Ba2U(SH)S4", "space_group": "Cmc2_1", "property": "band gap", "method": {"name": "HSE06, without phonons or spin–orbit coupling", "program": "dft", "known_error": "We have no test on such magnets, and in our tests on four magnetic dioxides of actinides HSE06 missed the measured gap by 0.3 eV on average."}, "notes": ["Whether the gap is direct is judged in the zone of the magnetic cell, which is twice as large as the crystal's primitive cell and folds its bands.", "Spin–orbit coupling, which is left out, splits a partly filled f shell, and may change this gap markedly.", "The remaining notes are on the crystal's structure and ground state.", "A partly filled 5f shell has several states in r²SCAN, and a calculation can end in one that is up to 0.1 eV per atom above the lowest, with another gap and another ranking of the magnetic orders.", "The ground state's moments on uranium are the spins alone, without the orbital moments that spin–orbit coupling brings. The real moments on uranium, and their order, may be quite different, or they may vanish.", "r²SCAN puts the filled 5f levels of uranium too high and the empty ones too low, so the real gap may be much wider than r²SCAN's.", "r²SCAN+rVV10 can choose the wrong magnetic order, or give one to a crystal that really has none."], "values": {"band_gap_eV": 2.34, "gap_type": "indirect, but nearly direct", "least_direct_gap_eV": 2.36, "band_gap_with_spin_orbit_eV": null}, "structure": {"cell": {"a": 4.201, "b": 17.515, "c": 12.417}, "sites": [["Ba", "4a", 0, 0.1138, 0], ["Ba", "4a", 0, 0.1266, 0.3643], ["U", "4a", 0, 0.1913, 0.6731], ["H", "4a", 0, 0.473, 0.3072], ["S", "4a", 0, 0.0532, 0.6477], ["S", "4a", 0, 0.2957, 0.0346], ["S", "4a", 0, 0.3084, 0.3128], ["S", "4a", 0, 0.34, 0.6798], ["S", "4a", 0, 0.4986, 0.9087]], "relaxed_in": "r²SCAN+rVV10", "starting_structure": "a calculated one from the Alexandria database"}, "ground_state": {"method": "r²SCAN+rVV10", "program": "dft", "energy_above_hull_meV_per_atom": 10, "band_gap_eV": 1.06, "band_gap_with_spin_orbit_eV": 0.81, "magnetic_order": "antiferromagnetic"}, "notes_on_the_results": {"notes": ["HSE06 with spin–orbit coupling isn't set up here for magnets. The change that the coupling makes in r²SCAN+rVV10 would leave a gap of 2.10 eV, but what it does to this partly filled shell there needn't hold in HSE06."]}, "run_times": {"this_property": ["HSE06 single point with band energies, 2 runs (36 atoms, 6 k-points, bands at 6 k-points, spin-polarised): 18 to 24 min each on 32 vCPUs (Intel Xeon).", "PBEsol+U single point, with its SCF unconverged (36 atoms, 4 k-points, spin-polarised): 7.4 min on 4 vCPUs (Intel Xeon).", "PBEsol+U single point, 2 runs (36 atoms, 4 k-points, spin-polarised): 80 s to 14 min each on 4 vCPUs (Intel Xeon).", "PBEsol+U search for the lowest filling of the orbitals (36 atoms, 4 k-points, spin-polarised, light settings): 19 min on 4 vCPUs (Intel Xeon).", "Together these used 25 vCPU-hours."]}}